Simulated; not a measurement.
{"formula": "AlSb", "space_group": "F-43m", "property": "the elastic constants, and the bulk, shear and Young's moduli", "method": {"name": "small strains, starting from the crystal as relaxed in rev-vdW-DF2", "program": "VASP 6.6.1", "run_in": "rev-vdW-DF2", "as_run": ["VASP strained the relaxed crystal, in rev-vdW-DF2."], "in_general": "The cell is strained slightly along each independent direction, its atoms are relaxed, and the elastic constants are read from the stresses, in the ground state's own method and magnetic order. The moduli are Hill's means for a dense polycrystal at 0 K. They say how a perfect crystal gives at first, and nothing of when it yields or breaks. Our DFT code, VASP or ABINIT gives the forces and stresses, and our own scripts fit the constants to them. Outside our DFT code they also relax the atoms, and they correct VASP's stress for its cutoff."}, "notes": ["VASP strained the relaxed crystal, in rev-vdW-DF2."], "values": {"bulk_modulus_in_GPa": 51, "shear_modulus_in_GPa": 29, "Young's_modulus_in_GPa": 74}, "structure": {"cell": {"a": 6.195}, "sites": [["Al", "4a", 0, 0, 0], ["Sb", "4c", 0.25, 0.25, 0.25]], "relaxed_in": "rev-vdW-DF2", "starting_structure": "a measured one from the Crystallography Open Database"}, "notes_on_the_results": {"notes": ["Elastic constants in GPa (atoms relaxed under strains of about 1%): C₁₁ = 77.8, C₁₂ = 37.6, C₄₄ = 37.5.", "A polycrystal, by Hill's mean: bulk modulus 51.0 GPa, shear modulus 29.2 GPa, Young's modulus 73.6 GPa, Poisson's ratio 0.26."]}, "run_times": {"this_calculation": ["The learned potential PET-OMat, finite-difference Hessian to precondition DFT's relaxation, 2 runs (2 atoms): 10 s each on 4 vCPUs (AMD EPYC).", "VASP, rev-vdW-DF2 relaxation in a fixed cell for the elastic constants, 2 runs (2 atoms, 7×7×7 k-mesh, 2 steps): 23 to 34 s each on 16 vCPUs (AMD EPYC).", "Together these used 17 vCPU-minutes."]}}